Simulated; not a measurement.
{"material": "amorphous B₅₅C₄₅ at 1.719 g/cm³", "nominal_atomic_percent": {"B": 55.0, "C": 45.0}, "how_its_cells_were_made": "Learned potentials (NEPs) cooled 6 melts of about 100 atoms (starting temperature 2900 to 3300 K) at 6.3 to 7.2 K/ps, at the stated density. Of several coolings of each, the amorphous one of lowest energy was annealed by the learned potential PET-MAD. The amorphous ones were 6 from NEP89. VASP, in r²SCAN+rVV10 without spin, then relaxed each glass's atoms at 0 K. Springs hindered gas molecules from forming while it was hot. The density is an input. So fast a quench leaves far more dangling bonds than a real film has, and the composition may really crystallise or unmix.", "remarks": ["Some of these results are doubtful; see the notes after them."], "cell": "Number 2 of 4. One cell's values scatter about the glass's.", "atoms_in_the_cell": {"B": 56, "C": 46}, "structure": {"method": "A learned potential's quench, last relaxed in r²SCAN+rVV10 by our DFT code.", "cubic_cell_side_angstrom": 10.38, "positions_angstrom": {"B": [[10.31, 0.46, 8.17], [2.53, 0.95, 0.25], [4.75, 6.57, 2.89], [1.69, 8.75, 7.22], [0.29, 6.85, 8.4], [5.8, 7.76, 9.87], [5.22, 10.29, 10.36], [0.64, 0.63, 6.47], [5.74, 2.68, 8.97], [2.98, 10.02, 5.39], [8.41, 9.14, 4.28], [3.33, 2.83, 8.56], [10.13, 0.67, 3.13], [3.19, 6.32, 2.97], [0.51, 1.99, 4.01], [6.4, 9.02, 3.35], [2.16, 8.63, 1.78], [9.01, 1.77, 2.3], [1.35, 1.02, 2.67], [4.57, 9.09, 3.57], [1.17, 9.58, 9.0], [1.85, 0.34, 7.81], [1.65, 6.24, 6.64], [4.99, 5.3, 8.13], [0.63, 4.27, 5.17], [9.81, 5.36, 2.55], [8.55, 8.83, 9.17], [10.1, 3.04, 7.76], [1.15, 4.43, 8.95], [5.79, 3.34, 5.68], [9.57, 2.83, 10.04], [2.18, 10.35, 1.64], [2.72, 6.57, 8.1], [6.38, 9.06, 1.61], [6.63, 0.18, 2.59], [0.84, 7.72, 2.78], [1.62, 6.41, 3.95], [9.65, 3.58, 2.55], [0.97, 2.39, 1.25], [8.05, 3.6, 3.45], [2.47, 7.92, 3.54], [8.63, 7.46, 3.57], [6.37, 7.08, 4.92], [7.55, 4.55, 8.76], [1.86, 4.04, 2.82], [1.98, 9.4, 0.12], [5.39, 7.94, 2.45], [1.86, 2.5, 2.84], [3.6, 10.16, 0.32], [4.87, 2.76, 6.97], [3.71, 7.87, 2.12], [5.16, 1.06, 4.61], [3.78, 7.79, 5.83], [4.04, 0.84, 9.34], [7.18, 0.76, 9.42], [3.34, 8.32, 0.35]], "C": [[7.24, 3.1, 8.89], [1.72, 10.02, 6.28], [4.02, 0.77, 5.62], [5.43, 10.37, 3.52], [8.23, 7.31, 9.08], [9.59, 9.72, 3.61], [6.47, 5.64, 8.67], [2.01, 5.5, 2.5], [7.34, 8.18, 4.36], [1.41, 5.77, 8.2], [9.47, 1.77, 8.48], [7.49, 9.72, 9.76], [6.31, 9.13, 0.06], [8.61, 6.01, 3.22], [6.85, 6.88, 9.15], [3.4, 8.77, 4.54], [1.9, 2.36, 0.02], [9.28, 6.39, 8.84], [8.1, 1.93, 8.96], [4.06, 1.43, 6.84], [3.21, 1.22, 8.02], [4.01, 6.43, 8.92], [5.62, 1.16, 9.51], [1.25, 5.66, 5.28], [6.03, 4.85, 5.66], [7.54, 1.42, 2.71], [0.19, 3.13, 6.24], [2.1, 3.26, 9.38], [6.09, 2.3, 4.63], [7.17, 2.38, 3.71], [0.33, 1.88, 5.61], [7.69, 5.09, 3.78], [10.04, 4.03, 9.09], [6.72, 5.57, 4.67], [4.31, 7.35, 9.89], [0.63, 3.56, 3.66], [0.44, 8.36, 8.1], [2.66, 7.55, 6.89], [5.27, 5.77, 6.55], [9.88, 9.34, 8.49], [9.89, 8.4, 3.3], [0.75, 6.18, 2.44], [4.64, 3.62, 8.28], [9.8, 2.57, 1.18], [9.01, 5.04, 8.91], [5.12, 7.03, 5.88]]}}, "density": {"method": "It's an input.", "g_per_cm3": 1.72}, "pressure": {"method": "The static pressure at that density, in r²SCAN+rVV10 by our DFT code.", "known_error": "It was within 1.5 GPa of VASP's in 19 films. It depends on the quench, and isn't a prediction of a deposited film's stress.", "gpa": -2.6}, "thermal_conductivity": {"method": "Calculated by the harmonic theory of Allen and Feldman, in r²SCAN+rVV10 without spin, by our plane-wave PAW DFT code. That relaxed the cell's atoms again at its volume, to 0.003 eV/Å, and found its force constants by perturbation theory, at 500 eV and the k-point (¼, ¼, ¼). They were interpolated to 4×4×4 wavevectors. The long-ranged forces of the Born charges are left out in this cell, where the filled and empty levels at that k-point, which may be a defect's, lie within 0.5 eV, and the levels there are smeared by 0.05 eV. A mode's diffusivity sums its couplings to the others by the heat flux, and we gave that sum's delta function a Gaussian's standard deviation of 2.1 meV, which is four spacings of the lower half of the modes. The modes have Bose–Einstein statistics, and the structure is frozen at every temperature. Anharmonicity, the long free paths of sound waves, any electrons' heat and a film's interfaces are left out.", "known_error": "It failed its check, and can read far too low. For 17 films of silicon nitride, silicon and carbon at room temperature, it gave a median 0.7 of the measured value, and 0.4 to 1.0 for eight in ten. It told them apart no better than one constant does. Hydrogenated silicon came out at a third of the measured value, and a bulk diamond-like carbon at under a tenth. Three carbon films read 0.8 to 1.5 at room temperature, and 0.4 to 0.9 at 100 K.", "cautions": ["Some of these results are doubtful; see the notes after them."], "at_300_k_w_per_m_k": 1.43, "along_x_y_and_z_at_300_k_w_per_m_k": [1.49, 1.84, 0.946], "by_temperature_w_per_m_k": {"100 K": 0.428, "150 K": 0.729, "200 K": 1.01, "250 K": 1.24, "300 K": 1.43, "400 K": 1.69, "500 K": 1.85, "600 K": 1.96}, "notes_on_the_results": {"cautions": ["In this cell, some interpolated modes away from Γ are imaginary, and are left out.", "In this cell, halving or doubling the Gaussian changes the value at 100 K by 13%."]}}, "notes_on_the_results": {"remarks": ["At this density 2 of the 6 melts ended with a large hole, or with no network that runs through the cell in all three directions, and are left out.", "The cells that count have small voids, as 4% of their volume lies over 2.5 Å from any atom."]}, "run_times": ["r²SCAN+rVV10 relaxation, perturbation theory and Allen–Feldman sums in our DFT code (102 atoms): 434 s on 16 vCPUs (AMD EPYC)."]}